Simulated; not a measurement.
{"formula": "Ba2CoWO6", "space_group": "Fm-3m", "property": "the electronic and static permittivities, Born charges and optical vibrations at Γ", "method": {"name": "the dielectric response, starting from the crystal as relaxed in r²SCAN+rVV10", "program": "our DFT code", "run_in": "PBEsol+U", "as_run": ["Perturbation theory here doesn't take r²SCAN+rVV10 with spin, so the crystal was relaxed again in PBEsol+U, with a U of 3.32 eV on Co and 6.2 eV on W. Its cell is then the same size, and its gap on the k-mesh is 2.14 eV."], "in_general": "Perturbation theory gives the electronic permittivity and Born charges, without dispersion corrections. Where it can't take the ground state's functional, the crystal is relaxed in another. Harmonic vibrations give the ions' part. Against measurements, r²SCAN's electronic permittivity was typically 5% off (HSE06's 2%), at worst 31% high or 66% low, and the top frequency 3%. Across 120 crystals, r²SCAN's static permittivity was typically 4% off below 20, and 21% above. Our DFT code gives the electrons' response and force constants. A repeat uses VASP. Our own scripts take slopes where VASP gives only forces or Berry phases, impose symmetry and sum rules, find the modes, and apply Gonze and Lee's formulas.", "caveats": ["In our tests on other crystals, without a U, PBEsol's electronic permittivity was typically 10% above measurement, and more at narrow gaps."]}, "notes": ["Our DFT code calculated the response to a field and the vibrations at Γ by perturbation theory in PBEsol+U, for the relaxed crystal, in its magnetic order and averaged over that order's domains."], "values": {"electronic_permittivity": 5.3, "static_permittivity": 23.9, "refractive_index": 2.303, "birefringence": 0, "lowest_optical_vibration_at_Γ_in_cm⁻¹": 112, "highest_vibration_at_Γ_without_the_longitudinal_shift_in_cm⁻¹": 807, "highest_vibration_at_Γ_with_the_longitudinal_shift_in_cm⁻¹": 807}, "structure": {"cell": {"a": 8.07}, "sites": [["Ba", "8c", 0.25, 0.25, 0.25], ["Co", "4a", 0, 0, 0], ["W", "4b", 0.5, 0.5, 0.5], ["O", "24e", 0.2611, 0, 0]], "relaxed_in": "r²SCAN+rVV10", "starting_structure": "a measured one from the Crystallography Open Database"}, "notes_on_the_results": {"notes": ["Perturbation theory here doesn't take r²SCAN+rVV10 with spin, so the crystal was relaxed again in PBEsol+U, with a U of 3.32 eV on Co and 6.2 eV on W. Its cell is then the same size, and its gap on the k-mesh is 2.14 eV. In our tests on other crystals, without a U, PBEsol's electronic permittivity was typically 10% above measurement, and more at narrow gaps.", "Electronic permittivity ε∞, with the ions held: 5.30. Well below the gap and above the vibrations, the mean gives a refractive index of 2.303.", "Born charges in e, as means over directions: Ba +2.88, Co +2.79, W +7.37, O −2.65 (principal values −4.24, −1.86 and −1.86).", "Static permittivity, with the ions free and the cell held: 23.9. Of the 18.6 that the ions add to the mean, 6.08 comes from the vibration at 299 cm⁻¹ (kinetic energy 60% O and 38% W), 5.96 from that at 126 cm⁻¹ (55% Ba, 23% W and 15% O) and 4.95 from that at 209 cm⁻¹ (81% Co and 13% O). The polar vibrations' mean frequency, weighted by what each adds and taken over inverse squares, is 182 cm⁻¹.", "Optical vibrations at Γ, without the longitudinal shift, in cm⁻¹: 112 (×3), 115 (×3), 126* (×3), 209* (×3), 255 (×3), 299* (×3), 412 (×3), 556 (×2), 574* (×3), 807. Those marked * are infrared-active. The lowest one's kinetic energy is 100% O, and the highest one's 100% O. With the field that a long polar wave brings, the polar vibrations reach 699 cm⁻¹ at most, so the highest frequency is still the 807 of one that isn't polar."]}, "run_times": {"this_calculation": ["Our DFT code, PBEsol+U single point, 5 runs (20 atoms, spin-polarised): from 5 s (25 k-points, light settings) to 49 s (196 k-points) on 4 vCPUs (AMD EPYC), summing to 93 s.", "Our DFT code, PBEsol+U search for the lowest filling of the orbitals, 2 runs (20 atoms, 16 k-points, spin-polarised, light settings): 5 to 36 s each on 4 vCPUs (AMD EPYC).", "Our DFT code, PBEsol+U relaxation (20 atoms, 32 k-points, spin-polarised, 5 steps): 52 s on 4 vCPUs (AMD EPYC).", "Our DFT code, PBEsol+U single point with band energies, 2 runs (20 atoms, 196 k-points, spin-polarised): 15 s (bands at 47 k-points) and 15 s (bands at 46 k-points) on 16 vCPUs (AMD EPYC).", "Our DFT code, PBEsol+U DFPT Γ-point phonons, permittivity and Born charges with their ground state (20 atoms, 64 k-points, 128-point k-mesh for the field's response in a reduced basis, spin-polarised): 7.2 min on 16 vCPUs (AMD EPYC).", "Together these used 2.2 vCPU-hours."]}}